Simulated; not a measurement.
{"formula": "BiAuSe2", "space_group": "R-3m", "property": "relaxed structure and formation energy", "method": {"name": "r²SCAN+rVV10", "program": "dft"}, "notes": ["A learned potential took the relaxation's first steps, and DFT finished it. No distortion of lower symmetry was looked for, except any that an order of spins or orbitals brings, so the crystal may be unstable against one.", "The values with spin–orbit coupling rest on a further run, with no atom moved. All the others leave it out. In our tests on four compounds of Pb, formation energies lay 0.12 eV per atom below measured enthalpies on average without the coupling, and 0.03 below with it.", "The hull is built from a list of measured and predicted phases of these elements, in the same method. Most of those were relaxed by a learned potential and then loosely by DFT, which in a few left the potential's cell as it was.", "In our tests the cohesive energies of 22 transition metals missed by 0.4 eV per atom on average, and a compound carries its elements' errors in proportion.", "Without spin–orbit coupling, which lowers free atoms of Tl, Pb, Bi and Po, the cohesive energy is too high.", "The formation energy is relative to rhombohedral Bi, fcc Au and trigonal Se.", "Without spin–orbit coupling, the gap in r²SCAN+rVV10 of a compound of Pb, Bi or Po can be far wider than the real one, as it is in PbTe and Bi₂Te₃.", "With spin–orbit coupling a gap in r²SCAN+rVV10 is usually too narrow, so it needn't be nearer the real one than the gap without."], "values": {"formation_energy_eV_per_atom": -0.144, "energy_above_hull_meV_per_atom": 152, "cohesive_energy_eV_per_atom": 3.09, "band_gap_eV": 0.9, "gap_is_direct": false, "least_direct_gap_eV": 1.54, "density_g_per_cm3": 7.4, "volume_Å3_per_atom": 31.62, "magnetic_order": "none", "formation_energy_with_spin_orbit_eV_per_atom": -0.06, "band_gap_with_spin_orbit_eV": 0.35, "least_direct_gap_with_spin_orbit_eV": 0.83, "dimensions_of_bonding": 3, "is_polar": false, "nearest_neighbours_Å": {"Au–Se": 2.38, "Bi–Se": 2.93}, "neighbours": {"Bi": "6 Se at 2.93 Å [BiSe₆ octahedron, angles 85 to 95°]", "Au": "2 Se at 2.38 Å (180° apart)", "Se": "1 Au at 2.38 Å and 3 Bi at 2.93 Å"}, "lowest_mixture_of_other_formulas": [{"formula": "Bi2Se3", "space_group": "R-3m", "share_of_atoms": 0.625, "formation_energy_eV_per_atom": -0.439, "structure_is_from": "the Materials Project"}, {"formula": "AuSe", "space_group": "C2/m", "share_of_atoms": 0.25, "formation_energy_eV_per_atom": -0.088, "structure_is_from": "the Materials Project"}, {"formula": "Au", "share_of_atoms": 0.125}], "energy_above_that_mixture_meV_per_atom": 152}, "structure": {"cell": {"a": 4.313, "c": 23.559}, "sites": [["Bi", "3a", 0, 0, 0], ["Au", "3b", 0, 0, 0.5], ["Se", "6c", 0, 0, 0.3988]], "relaxed_in": "r²SCAN+rVV10", "before_relaxation": {"source": "a calculated one from the Alexandria database", "space_group": "R-3m", "cell": {"a": 4.462, "c": 23.441}, "sites": [["Bi", "3a", 0, 0, 0], ["Au", "3b", 0, 0, 0.5], ["Se", "6c", 0, 0, 0.3968]]}}, "notes_on_the_results": {"notes": ["Through its 6 Se, Bi shares edges with 6 Bi. That count leaves out Au.", "Another structure of this formula, one built by analogy in space group I4_1/amd, lies 62 meV per atom above the crystal.", "No moments survive from a start with parallel spins.", "The band gap is indirect, from a point near k = (0.27, 0.27, 1.5) to Γ. The least direct gap lies at Γ. Here k is in the reciprocal axes of the conventional cell."], "on_the_method": {"known_error": "On compounds with a large volume per atom in our tests, it missed measured formation enthalpies by 0.06 eV per atom and volumes by 1.7% on average. Its competing phases and elements may have used any of our builds. Put on one zero, their energies agreed within 0.13 meV per atom in nine of ten, but about one magnetic run in fifty ended in another state."}}, "run_times": {"relaxation_and_ground_state": ["The learned potential PET-MAD, first guess at the structure, which DFT may not use (4 atoms): 16 s on 4 vCPUs (AMD EPYC).", "r²SCAN+rVV10 single point, 3 runs (4 atoms): from 5 s (108 k-points) to 10 s (81 k-points, spin-polarised) on 4 vCPUs, summing to 23 s.", "r²SCAN+rVV10 relaxation (4 atoms, 196 k-points, 6 steps): 15 s on 4 vCPUs (AMD EPYC).", "r²SCAN+rVV10 single point with band energies, 4 runs (4 atoms, 196 k-points): from 8 s (bands at 12 k-points) to 14 s (bands at 151 k-points) on 4 vCPUs, summing to 43 s.", "r²SCAN+rVV10+SOC single point with band energies (4 atoms, 108 k-points, bands at 11 k-points): 8 s on 4 vCPUs (AMD EPYC).", "r²SCAN+rVV10+SOC single point with band energies (4 atoms, 108 k-points, with a search for the band edges over many further k-points): 7 s on 16 vCPUs (AMD EPYC).", "Together these used 8.9 vCPU-minutes."]}}